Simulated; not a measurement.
{"formula": "Sr8GaAl2", "space_group": "C2/m", "property": "electric field gradients and quadrupole couplings", "method": {"name": "r²SCAN", "program": "dft", "known_error": "These runs use the DFT code's usual PAW data, as the ground state did."}, "notes": ["The gradients are for atoms at rest. Vzz is the tensor's principal value of largest size. A coupling is the size of eQVzz/h, for the isotope's tabulated quadrupole moment Q (Stone, IAEA, INDC(NDS)-0833, 2021). A site's number counts its element's sites in the structure's order.", "The gradients are those of the magnetic state, whose order, uneven filling of the orbitals or slight distortion can give a site a gradient or an asymmetry that the structure's symmetry forbids. Where it makes a site's atoms differ, the largest is given. An NQR line leaves out the hyperfine field of that order, which would split it."], "caution": "Some of these results are doubtful; see the notes after them.", "structure": {"cell": {"a": 20.214, "b": 5.733, "c": 7.932, "beta": 109.2}, "sites": [["Sr", "4i", 0.0965, 0, 0.4373], ["Sr", "4i", 0.1637, 0, 0.958], ["Sr", "4i", 0.2939, 0, 0.6937], ["Sr", "4i", 0.472, 0, 0.2064], ["Ga", "2a", 0, 0, 0], ["Al", "4i", 0.3191, 0, 0.3002]], "relaxed_in": "r²SCAN", "starting_structure": "a calculated one from the Alexandria database"}, "values": {"sites": {"Sr1": {"Vzz_1e21_V_per_m2": 4.56, "asymmetry": 0.67, "isotope": "87Sr", "quadrupole_coupling_size_MHz": 33.6, "highest_NQR_line_MHz": 5.4}, "Sr2": {"Vzz_1e21_V_per_m2": -1.96, "asymmetry": 0.3, "isotope": "87Sr", "quadrupole_coupling_size_MHz": 14.4, "highest_NQR_line_MHz": 2.39}, "Sr3": {"Vzz_1e21_V_per_m2": 2.04, "asymmetry": 0.56, "isotope": "87Sr", "quadrupole_coupling_size_MHz": 15.0, "highest_NQR_line_MHz": 2.44}, "Sr4": {"Vzz_1e21_V_per_m2": 4.03, "asymmetry": 0.34, "isotope": "87Sr", "quadrupole_coupling_size_MHz": 29.7, "highest_NQR_line_MHz": 4.91}, "Ga": {"Vzz_1e21_V_per_m2": 2.86, "asymmetry": 0.13, "isotope": "69Ga", "quadrupole_coupling_size_MHz": 11.8, "highest_NQR_line_MHz": 5.92}, "Al": {"Vzz_1e21_V_per_m2": -1.52, "asymmetry": 0.76, "Vzz_axis": "along b", "isotope": "27Al", "quadrupole_coupling_size_MHz": 5.37, "highest_NQR_line_MHz": 1.48}}}, "ground_state": {"method": "r²SCAN", "program": "dft", "energy_above_hull_meV_per_atom": null, "magnetic_order": "ferromagnetic", "kind_of_order_is_decided_in_this_method": false}, "notes_on_the_results": {"notes": ["At Sr1, Sr2, Sr3, Sr4 and Ga, a coarser mesh of k-points may change the gradient by up to a quarter, or by 0.04 × 10²¹ V/m² where it is small.", "The remaining notes are on the crystal's structure and ground state.", "The magnetic order is undecided, since the lowest states are too close to rank with confidence. DFT often gives a metal weak moments that the real one lacks, so this one's may not be real.", "We don't give the energy above the hull, which is in doubt."]}, "run_times": {"this_property": ["r²SCAN single point with electric field gradients (11 atoms, 450 k-points, spin-polarised): 97 s on 16 vCPUs (Intel Xeon).", "r²SCAN single point with electric field gradients on a coarser k-mesh as a check (11 atoms, 243 k-points, spin-polarised): 48 s on 16 vCPUs (Intel Xeon).", "Together these used 39 vCPU-minutes."]}}